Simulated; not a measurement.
{"formula": "La2Y2In3", "space_group": "Cmmm", "property": "orbital make-up of the electronic states", "method": {"name": "r²SCAN, with Löwdin's projections of the states", "program": "our DFT code", "known_error": "In our tests on 61 crystals, our DFT code and VASP agreed within 0.05 eV on a centre and 1 point on a share nine times in ten, but another choice of orbitals often changes a share by 10 to 60% of itself, and typically moves a centre by 0.1 eV, or by 0.3 for an early metal's d and 0.7 for a metal's p."}, "notes": ["Our DFT code projects the states on free atoms' orbitals, made orthogonal by Löwdin's method, and our own script averages over energy, so counts and shares are approximate.", "A shell's centre is the mean energy of the middle 80% of its filled states, over all its element's atoms, and its marks are the means around their 10% and 90% points. Its count includes its share of the bonds, so a formally empty shell has one too.", "Energies are from the Fermi level, and states are counted down to −12 eV, or −17 for La 5d, Y 4d, In 5s and In 5p. A shell may have gaps between its marks, so its centre is a mean and needn't be a level. Weight in a distant band can pull a mark far out, and the centre too.", "Densities of states are of both spins, and are converged to about 5%, except beside narrow peaks and in dips. Those at the Fermi level are averaged over about 0.1 eV, so beside a steep edge they take in its tail.", "The rest of the states lies in shells that aren't named, such as most elements' outer s, or in no orbital, as between the atoms. Most metals' empty p shells aren't projected on, so their neighbours' counts and shares take in part of that weight.", "The d shells of La and Y are wide enough to take in part of the neighbours' states, so their weight in the filled states and at the Fermi level can be too high.", "The f shell of La is empty in the free atom, so its count is mixed in from other states, and its weight in the filled states and at the Fermi level depends much on the projection.", "These states are calculated without spin–orbit coupling, which would split In 5p."], "caution": "The crystal's structure or ground state is in some doubt; see the notes after the results.", "structure": {"cell": {"a": 3.55, "b": 33.27, "c": 3.537}, "sites": [["La", "4i", 0, 0.1958, 0], ["Y", "4i", 0, 0.0641, 0], ["In", "2c", 0.5, 0, 0.5], ["In", "4j", 0, 0.3718, 0.5]], "relaxed_in": "r²SCAN", "starting_structure": "a calculated one from the Alexandria database"}, "values": {"filled_shells": {"La 5d": {"electrons_per_atom": 2.2, "centre_eV": -1.13, "lower_mark_eV": -3.8, "upper_mark_eV": -0.2}, "La 4f": {"electrons_per_atom": 0.1, "centre_eV": -0.86, "lower_mark_eV": -2.7, "upper_mark_eV": -0.1}, "Y 4d": {"electrons_per_atom": 2.1, "centre_eV": -1.85, "lower_mark_eV": -5.4, "upper_mark_eV": -0.3}, "In 5s": {"electrons_per_atom": 1.2, "centre_eV": -5.64, "lower_mark_eV": -7.0, "upper_mark_eV": -3.1}, "In 5p": {"electrons_per_atom": 2.1, "centre_eV": -1.96, "lower_mark_eV": -5.0, "upper_mark_eV": -0.6}}, "states_at_the_fermi_level_per_eV_per_atom": 0.59, "mean_states_per_eV_per_atom_in_ranges_from_the_fermi_level": {"−1.5 to 0 eV": 0.8, "−0.3 to 0 eV": 0.71, "0 to 0.3 eV": 0.65, "0 to 1.5 eV": 1.0}, "shares_at_the_fermi_level_percent": {"La 5d": 45, "Y 4d": 26, "In 5p": 16, "La 4f": 4, "In 5s": 3, "the rest": 7}, "states_at_the_fermi_level_per_eV_per_atom_of_its_element": {"La 5d": 0.93, "La 4f": 0.079, "Y 4d": 0.53, "In 5s": 0.034, "In 5p": 0.21}}, "ground_state": {"method": "r²SCAN", "program": "our DFT code", "energy_above_hull_meV_per_atom": 126, "magnetic_order": "antiferromagnetic", "kind_of_order_is_decided_in_this_method": false}, "notes_on_the_results": {"notes": ["Within 1.5 eV of the Fermi level the density of states, per eV and atom and averaged over about 0.1 eV, is highest (1.68) at the upper end of that range. Within 1.5 eV of the Fermi level it is lowest (0.55) at +0.10 eV.", "The remaining notes are on the crystal's structure and ground state.", "The magnetic order is undecided, since the lowest states are too close to rank with confidence. DFT often gives a metal weak moments that the real one lacks, so this one's may not be real."]}, "run_times": {"this_property": ["Our DFT code, r²SCAN single point with density of states (14 atoms, 300 k-points, 1,083-point k-mesh for the density of states, spin-polarised): 5.3 min on 16 vCPUs (Intel Xeon)."]}}